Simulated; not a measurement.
{"formula": "TiP", "space_group": "P6_3/mmc", "property": "orbital make-up of the electronic states", "method": {"name": "r²SCAN, with Löwdin's projections of the states", "program": "our DFT code", "known_error": "In our tests on 61 crystals, our DFT code and VASP agreed within 0.05 eV on a centre and 1 point on a share nine times in ten, but another choice of orbitals often changes a share by 10 to 60% of itself, and typically moves a centre by 0.1 eV, or by 0.3 for an early metal's d and 0.7 for a metal's p."}, "notes": ["Our DFT code projects the states on free atoms' orbitals, made orthogonal by Löwdin's method, and our own script averages over energy, so counts and shares are approximate.", "A shell's centre is the mean energy of the middle 80% of its filled states, over all its element's atoms, and its marks are the means around their 10% and 90% points. Its count includes its share of the bonds, so a formally empty shell has one too.", "Energies are from the Fermi level, and states are counted down to −17 eV. A shell may have gaps between its marks, so its centre is a mean and needn't be a level. Weight in a distant band can pull a mark far out, and the centre too.", "Densities of states are of both spins, and are converged to about 5%, except beside narrow peaks and in dips. Those at the Fermi level are averaged over about 0.1 eV, so beside a steep edge they take in its tail.", "The rest of the states lies in shells that aren't named, such as most elements' outer s, or in no orbital, as between the atoms. Most metals' empty p shells aren't projected on, so their neighbours' counts and shares take in part of that weight."], "caution": "The crystal's structure or ground state is in some doubt; see the notes after the results.", "structure": {"cell": {"a": 3.498, "c": 11.677}, "sites": [["Ti", "4f", "1/3", "2/3", 0.6165], ["P", "2a", 0, 0, 0], ["P", "2c", "1/3", "2/3", 0.25]], "relaxed_in": "r²SCAN", "starting_structure": "a calculated one from the Materials Project"}, "values": {"filled_shells": {"Ti 3d": {"electrons_per_atom": 3.0, "centre_eV": -2.74, "lower_mark_eV": -6.9, "upper_mark_eV": -0.4}, "P 3p": {"electrons_per_atom": 3.8, "centre_eV": -3.86, "lower_mark_eV": -5.7, "upper_mark_eV": -2.2}}, "states_at_the_fermi_level_per_eV_per_atom": 0.39, "mean_states_per_eV_per_atom_in_ranges_from_the_fermi_level": {"−1.5 to 0 eV": 0.36, "−0.3 to 0 eV": 0.39, "0 to 0.3 eV": 0.38, "0 to 1.5 eV": 0.8}, "shares_at_the_fermi_level_percent": {"Ti 3d": 90, "P 3p": 4, "the rest": 6}, "states_at_the_fermi_level_per_eV_per_atom_of_its_element": {"Ti 3d": 0.7, "P 3p": 0.035}}, "ground_state": {"method": "r²SCAN", "program": "our DFT code", "energy_above_hull_meV_per_atom": 0, "magnetic_order": "none"}, "notes_on_the_results": {"notes": ["Within 1.5 eV of the Fermi level the density of states, per eV and atom and averaged over about 0.1 eV, is highest (1.69) at the upper end of that range. Within 1.5 eV of the Fermi level it is lowest (0.20) at the lower end of that range.", "The remaining notes are on the crystal's structure and ground state.", "Learned potentials relaxed some other structures of this formula and put them higher, and DFT didn't calculate them, so one may still be lower."]}, "run_times": {"this_property": ["Our DFT code, r²SCAN single point with density of states (8 atoms, 432 k-points, 2,904-point k-mesh for the density of states): 29 s on 4 vCPUs (Intel Xeon)."]}}